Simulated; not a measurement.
{"subject": "A step of wet etching: the Si–O bond of Si(OH)₃–OSi(NH₂)₃, attacked in water by H₃PO₄, with 3 further water molecules", "context": "The cluster is a free molecule that stands for one site of silicon oxynitride, with no lattice to hold it. The etchant is met in hot phosphoric acid. Clusters and etchants are crossed systematically, so this needn't be a workable etch, and one step's rate isn't a film's etch rate.", "cluster_smiles": "N[Si](N)(N)[O:2][Si:1](O)(O)O", "etchant_smiles": "[OH:3]P(O)(O)=O", "numbered_atoms": "1 is the centre, 2 leaves it, and 3 or an atom like it attacks. Protons on N, O, S and halogens are free to move, so the names are of the starting forms.", "total_charge": 0, "method": {"search": "A learned potential (OrbMol-v2), with a correction for the solvent that we fitted to DFT, searched at random for the complexes, intermediates and saddles, with protons passing directly or by way of the other molecules. It kept only paths on which the named etchant breaks the named bond, though a water may bind the centre too, and which leave the cluster's other bonds whole. So an attack by another of the molecules, on another bond or on a capping group may be faster. Most of that search ran on a quicker network that we taught to copy the potential, which then refined the lowest. All structures are closed shells, so no path by way of radicals, or of the solid's own electrons and holes, was searched.", "structures_and_vibrations": "B3LYP-D4 in PySCF, in a C-PCM continuum of water with SMD's radii (but at least 2 Å for metals), then converged the lowest candidates, followed each saddle downhill to both its ends by relaxations in short steps, and gave the vibrations, by differences of its forces. Its basis is def2-SVP on H to F, and def2-TZVP on heavier atoms without the main groups' f functions, with diffuse functions on N, chalcogens and halogens. Every structure, vibration and energy here is from DFT or beyond. ", "energies": "Final energies are single points by PySCF, in the def2-TZVPD basis with density fitting, in SMD's continuum of water at 25 °C, with SMD18's radii for Br and I and at least 2 Å for each metal. Elements past Kr have def2's scalar-relativistic core potentials, and there is no other relativity, no spin–orbit coupling and no counterpoise correction. The second continuum is C-PCM, with 1.2 times the van der Waals radii (1.32 Å for H, and at least 2.4 Å for metals) and no surface tensions. The values in a vacuum are on the same structures. There most ions with two or more negative charges don't bind their last electrons, which only the basis holds in. CCSD(T) is a composite estimate of its basis limit in a vacuum, with ωB97M-V's solvation energy added: Hartree–Fock in quadruple zeta, MP2's correlation extrapolated from triple and quadruple zeta (both by PySCF), and Psi4's DLPNO-CCSD(T) less its local MP2 in triple zeta, with its normal cut-offs, but for a tight one on pairs and looser ones on triples. The bases are jun-cc-pV(n+d)Z for H, B to F and Al to Cl, cc-pwCVnZ for the d block, and aug-cc-pwCVnZ less its highest diffuse shell for the heavier p block, with core potentials from Cu on. The d block's outer cores and the heavier p block's d shells are correlated, and other cores are frozen. On 14 small reactions of ours, the local approximation was 0.014 eV (0.6% of their mean size) from canonical CCSD(T) on average, and at most 0.04 eV (3%), and bound every complex a little too weakly.", "charges_and_bond_orders": "Charges, Wiberg's bond orders (both in intrinsic atomic orbitals) and frontier levels are ωB97M-V's in SMD. Atoms are numbered by their lines in that point's own structure, and angles are in degrees.", "free_energies": "A free energy adds to each method's energy the zero-point and thermal terms of a rigid rotor and harmonic oscillator, with Grimme's free-rotor entropy for soft modes, at 1 mol/L. Each state is the lowest arrangement that was found for it, with no symmetry number or entropy of conformers, so values are for one bond. Changes of conformer and of hydrogen bonds, the moves of protons away from an intermediate's centre or within the reactants' and products' complexes, and a metal's uptake of water are all taken to be fast.", "barriers_and_rates": "The barrier is the largest rise in free energy along the path, from the separate reactants, their complex, or any intermediate that is reached before that rise's top. B3LYP-D4, with estimated thermal terms, judges which minima off the path are so reached. But where such a minimum seemed deep enough to raise the barrier, and its way in lay within about 30 kJ/mol of that top, ωB97M-V at 25 °C settles it for all methods. Every method's barrier is along the path that is lowest by ωB97M-V, which needn't be its own lowest. Rates are Eyring's, with no tunnelling or recrossing. The continuum is that of pure water at 25 °C at every temperature, which is a rough stand-in for a hot or concentrated bath, and its own entropy is counted in the energy. Bringing molecules together costs a gas's entropy here, so a barrier from the separate reactants probably grows too fast with temperature, by roughly 15 kJ/mol in 100 K, and these rates give no reliable activation energy."}, "known_errors": "These calculations missed their check against measurements, in every method. On 31 measured rates of molecules in water, ωB97M-V's barriers are 13 kJ/mol (17%) off on average, which is over a hundredfold in rate. It orders 49 of 53 clearly different pairs of molecules' rates rightly, but its differences are about as far off as the measured ones are large. Against 19 etch rates of Si, Ge and their compounds, each taken as one site's barrier, it's 27 kJ/mol (30%) off, and orders only 16 of 21 clear pairs rightly, so it doesn't predict selectivities. Its 22 activation energies are 30 kJ/mol (51%) too low on average. No molecule tested an oxidation, fluoride's attack on Si, or any bond of Si or Ge but Si–O, and nothing tested HfO₂, ZrO₂, a low-k film or any III–V compound but AlN. For Si–O bonds, ωB97M-V's barriers are 13 kJ/mol (19%) too high on average for four methylsiloxanes with H₃O⁺ and OH⁻, but 30 (30%) too low against six etch rates of silica. In our own tests, three new searches in place of the one, with an earlier and less thorough way of following them up, moved 102 barriers by 4 kJ/mol (6%) on average, 13 of them by over 10, and by at most 26. Converging and vibrating the structures again in a triple-zeta basis on every atom moved 21 smaller cases' barriers by 1.2 kJ/mol (1.4%) on average, and by at most 4. The forces leave out the grid's response. Adding it, on a finer grid, moved 34 structures' free energies by 0.3 kJ/mol on average (0.4% of a typical barrier), and by at most 3.", "separate_reactants": {"about": "The zero of every level is the cluster alone at 1 mol/L, and the etchant together with its waters at 1 mol/L, each in the continuum.", "cluster": {"centre": "Si6", "centre's_charge": 1.95, "centre's_neighbours": [{"atoms": "Si6–O5", "group": "O(Si), which leaves", "length_ang": 1.632, "bond_order": 0.72, "charge": -1.03, "hydrogen_bonds_accepted": 0}, {"atoms": "Si6–O7", "group": "OH", "length_ang": 1.635, "bond_order": 0.75, "charge": -0.92, "hydrogen_bonds_accepted": 0, "angle_from_the_leaving_atom": 113}, {"atoms": "Si6–O8", "group": "OH", "length_ang": 1.639, "bond_order": 0.76, "charge": -0.94, "hydrogen_bonds_accepted": 0, "angle_from_the_leaving_atom": 107}, {"atoms": "Si6–O9", "group": "OH", "length_ang": 1.636, "bond_order": 0.75, "charge": -0.92, "hydrogen_bonds_accepted": 0, "angle_from_the_leaving_atom": 111}], "highest_filled_eV": -9.578, "lowest_empty_eV": 0.594}, "etchant_with_its_waters": {"molecules": "H₃PO₄ + 3 H₂O", "highest_filled_eV": -11.023, "imaginary_modes_counted_as_real_per_cm": ["14i"]}}, "mechanism": "associative: the centre takes a new group, and the bond breaks afterwards", "lowest_path_found": [{"point": "the reactants' complex", "molecules": "Si₂H₁₀N₃O₄⁺ + H₂PO₄⁻ + 3 H₂O", "free_energy_at_25_C_kJ_per_mol": {"ωB97M-V": -23.0, "PBE0-D3(BJ)": -32.6, "r²SCAN-D4": -33.8, "LC-ωPBE-D3(BJ)": -25.4, "ωB97M-V in C-PCM": -25.5}, "energy_without_thermal_terms_by_ωB97M-V_kJ_per_mol": -99.0, "centre": "Si6", "centre's_charge": 1.95, "centre's_neighbours": [{"atoms": "Si6–O5", "group": "O(Si), which leaves", "length_ang": 1.624, "bond_order": 0.7, "charge": -1.01, "hydrogen_bonds_accepted": 0}, {"atoms": "Si6–O7", "group": "OH", "length_ang": 1.637, "bond_order": 0.74, "charge": -0.91, "hydrogen_bonds_accepted": 1, "angle_from_the_leaving_atom": 106}, {"atoms": "Si6–O8", "group": "OH", "length_ang": 1.636, "bond_order": 0.75, "charge": -0.91, "hydrogen_bonds_accepted": 0, "angle_from_the_leaving_atom": 104}, {"atoms": "Si6–O9", "group": "OH", "length_ang": 1.628, "bond_order": 0.77, "charge": -0.92, "hydrogen_bonds_accepted": 1, "angle_from_the_leaving_atom": 113}]}, {"point": "saddle 1", "what": "Between the two ends of its descents, Si6–O14 forms.", "unstable_mode_per_cm": "122i", "that_mode_mostly_changes": ["Si6–O14"], "free_energy_at_25_C_kJ_per_mol": {"ωB97M-V": 21.0, "PBE0-D3(BJ)": 20.7, "r²SCAN-D4": 15.3, "LC-ωPBE-D3(BJ)": 20.9, "ωB97M-V in C-PCM": 19.2}, "energy_without_thermal_terms_by_ωB97M-V_kJ_per_mol": -63.8, "centre": "Si6", "centre's_charge": 1.9, "centre's_neighbours": [{"atoms": "Si6–O5", "group": "O(Si), which leaves", "length_ang": 1.651, "bond_order": 0.68, "charge": -1.0, "hydrogen_bonds_accepted": 0}, {"atoms": "Si6–O7", "group": "OH", "length_ang": 1.682, "bond_order": 0.68, "charge": -0.94, "hydrogen_bonds_accepted": 0, "angle_from_the_leaving_atom": 101}, {"atoms": "Si6–O8", "group": "OH", "length_ang": 1.665, "bond_order": 0.7, "charge": -0.88, "hydrogen_bonds_accepted": 1, "angle_from_the_leaving_atom": 119}, {"atoms": "Si6–O9", "group": "OH", "length_ang": 1.647, "bond_order": 0.73, "charge": -0.9, "hydrogen_bonds_accepted": 1, "angle_from_the_leaving_atom": 115}, {"atoms": "Si6–O14", "group": "O(P)", "length_ang": 2.221, "bond_order": 0.23, "charge": -1.03, "hydrogen_bonds_accepted": 0, "angle_from_the_leaving_atom": 80}]}, {"point": "intermediate 1", "what": "an adduct", "molecules": "Si₂H₁₂PN₃O₈ + 3 H₂O", "free_energy_at_25_C_kJ_per_mol": {"ωB97M-V": 9.5, "PBE0-D3(BJ)": 8.6, "r²SCAN-D4": 5.1, "LC-ωPBE-D3(BJ)": 5.6, "ωB97M-V in C-PCM": 4.1}, "energy_without_thermal_terms_by_ωB97M-V_kJ_per_mol": -72.4, "centre": "Si6", "centre's_charge": 1.87, "centre's_neighbours": [{"atoms": "Si6–O5", "group": "O(Si), which leaves", "length_ang": 1.672, "bond_order": 0.65, "charge": -1.01, "hydrogen_bonds_accepted": 0}, {"atoms": "Si6–O7", "group": "OH", "length_ang": 1.747, "bond_order": 0.59, "charge": -0.91, "hydrogen_bonds_accepted": 1, "angle_from_the_leaving_atom": 93}, {"atoms": "Si6–O8", "group": "OH", "length_ang": 1.694, "bond_order": 0.65, "charge": -0.86, "hydrogen_bonds_accepted": 2, "angle_from_the_leaving_atom": 121}, {"atoms": "Si6–O9", "group": "OH", "length_ang": 1.681, "bond_order": 0.69, "charge": -0.87, "hydrogen_bonds_accepted": 1, "angle_from_the_leaving_atom": 118}, {"atoms": "Si6–O14", "group": "O(P)", "length_ang": 1.824, "bond_order": 0.46, "charge": -0.98, "hydrogen_bonds_accepted": 0, "angle_from_the_leaving_atom": 88}]}, {"point": "saddle 2", "what": "Between the two ends of its descents, Si6–O5 breaks, H29 moves from O13 to O15 and H31 moves from O15 to O5.", "unstable_mode_per_cm": "502i", "that_mode_mostly_changes": ["O5–H31", "O15–H31"], "free_energy_at_25_C_kJ_per_mol": {"ωB97M-V": 43.0, "PBE0-D3(BJ)": 37.6, "r²SCAN-D4": 29.3, "LC-ωPBE-D3(BJ)": 36.2, "ωB97M-V in C-PCM": 45.6}, "energy_without_thermal_terms_by_ωB97M-V_kJ_per_mol": -33.3, "centre": "Si6", "centre's_charge": 1.88, "centre's_neighbours": [{"atoms": "Si6–O5", "group": "O(Si), which leaves", "length_ang": 1.953, "bond_order": 0.38, "charge": -0.93, "hydrogen_bonds_accepted": 1}, {"atoms": "Si6–O7", "group": "OH", "length_ang": 1.668, "bond_order": 0.7, "charge": -0.9, "hydrogen_bonds_accepted": 0, "angle_from_the_leaving_atom": 84}, {"atoms": "Si6–O8", "group": "OH", "length_ang": 1.726, "bond_order": 0.61, "charge": -0.91, "hydrogen_bonds_accepted": 1, "angle_from_the_leaving_atom": 177}, {"atoms": "Si6–O9", "group": "OH", "length_ang": 1.662, "bond_order": 0.73, "charge": -0.91, "hydrogen_bonds_accepted": 0, "angle_from_the_leaving_atom": 88}, {"atoms": "Si6–O14", "group": "O(P)", "length_ang": 1.673, "bond_order": 0.62, "charge": -0.99, "hydrogen_bonds_accepted": 0, "angle_from_the_leaving_atom": 86}], "other_changing_bonds": [{"atoms": "O5–H31", "length_ang": 1.27, "bond_order": 0.36}, {"atoms": "O13–H29", "length_ang": 1.539, "bond_order": 0.19}, {"atoms": "O15–H29", "length_ang": 1.031, "bond_order": 0.64}, {"atoms": "O15–H31", "length_ang": 1.159, "bond_order": 0.47}]}, {"point": "the products' complex", "molecules": "SiH₄PO₇⁻ + SiH₈N₃O⁺ + 3 H₂O", "free_energy_at_25_C_kJ_per_mol": {"ωB97M-V": -10.7, "PBE0-D3(BJ)": -22.7, "r²SCAN-D4": -23.2, "LC-ωPBE-D3(BJ)": -15.8, "ωB97M-V in C-PCM": -12.1}, "energy_without_thermal_terms_by_ωB97M-V_kJ_per_mol": -87.8, "centre": "Si6", "centre's_charge": 1.95, "centre's_neighbours": [{"atoms": "Si6–O5", "group": "OH(Si), which leaves", "length_ang": 3.527, "bond_order": 0, "charge": -0.9, "hydrogen_bonds_accepted": 1}, {"atoms": "Si6–O7", "group": "OH", "length_ang": 1.623, "bond_order": 0.77, "charge": -0.92, "hydrogen_bonds_accepted": 1}, {"atoms": "Si6–O8", "group": "OH", "length_ang": 1.626, "bond_order": 0.77, "charge": -0.94, "hydrogen_bonds_accepted": 0}, {"atoms": "Si6–O9", "group": "OH", "length_ang": 1.633, "bond_order": 0.75, "charge": -0.92, "hydrogen_bonds_accepted": 0}, {"atoms": "Si6–O10", "group": "O(P)", "length_ang": 1.644, "bond_order": 0.68, "charge": -0.99, "hydrogen_bonds_accepted": 0}]}], "barrier": {"at_25_C_kJ_per_mol": {"ωB97M-V": 66.1, "PBE0-D3(BJ)": 70.2, "r²SCAN-D4": 63.1, "LC-ωPBE-D3(BJ)": 61.7, "ωB97M-V in C-PCM": 71.1}, "range_over_the_methods_kJ_per_mol": 9.4, "that_range_as_percent_of_ωB97M-V's_barrier": 14, "by_ωB97M-V_it_runs": "from the reactants' complex to saddle 2", "its_parts_by_ωB97M-V_kJ_per_mol": {"energy_in_a_vacuum": 96.1, "the_continuum": -30.3, "zero_point_energy": -5.1, "thermal_enthalpy": -4.3, "minus_T_times_entropy": 9.7}, "the_same_rise_by_the_structures'_B3LYP-D4_kJ_per_mol": 75.4}, "rates": [{"celsius": 25, "barrier_by_ωB97M-V_kJ_per_mol": 66.1, "log10_of_the_rate_per_second_with_1_mol_per_L_of_etchant": {"ωB97M-V": 1.2, "PBE0-D3(BJ)": 0.5, "r²SCAN-D4": 1.7, "LC-ωPBE-D3(BJ)": 2.0, "ωB97M-V in C-PCM": 0.3}, "log10_of_the_dilute_rate_constant_from_the_separate_reactants_by_ωB97M-V_L_per_mol_s": 5.3}, {"celsius": 80, "barrier_by_ωB97M-V_kJ_per_mol": 67.4, "log10_of_the_rate_per_second_with_1_mol_per_L_of_etchant": {"ωB97M-V": 2.9, "PBE0-D3(BJ)": 2.3, "r²SCAN-D4": 3.3, "LC-ωPBE-D3(BJ)": 3.5, "ωB97M-V in C-PCM": 2.2}}, {"celsius": 160, "barrier_by_ωB97M-V_kJ_per_mol": 74.4, "log10_of_the_rate_per_second_with_1_mol_per_L_of_etchant": {"ωB97M-V": 4.0, "PBE0-D3(BJ)": 4.1, "r²SCAN-D4": 4.9, "LC-ωPBE-D3(BJ)": 4.8, "ωB97M-V in C-PCM": 3.7}}], "net_reaction": {"about": "That bond's reaction with the neutral reagent, between separate molecules in the continuum with no explicit water, each at 1 mol/L but for water, which is pure. Against eight measured equilibria, ωB97M-V's net reactions are 28 kJ/mol (109%) too favourable for the four in which HF replaces a borate's OH, and 6 (47%) off on average for the rest.", "smiles": "N[Si](N)(N)O[Si](O)(O)O + O=P(O)(O)O >> N[Si](N)(N)O + O=P(O)(O)O[Si](O)(O)O", "free_energy_at_25_C_kJ_per_mol": {"ωB97M-V": 13.4, "PBE0-D3(BJ)": 16.6, "r²SCAN-D4": 16.0, "LC-ωPBE-D3(BJ)": 15.1, "CCSD(T)": 12.0, "ωB97M-V in C-PCM": 11.0}, "energy_without_thermal_terms_by_ωB97M-V_kJ_per_mol": 17.5}, "other_saddles_or_held_points": {"about": "These are the structures' own B3LYP-D4 energies, with no thermal terms, above the reactants' complex. None is on the paths above.", "list": [{"between": ["intermediate 1", "an adduct"], "is_a_saddle": true, "energy_kJ_per_mol": 56.0, "changing_bonds_ang": ["O–H 1.24", "O–H 1.18"]}, {"between": ["the products' complex", "an adduct"], "is_a_saddle": true, "energy_kJ_per_mol": 78.7, "changing_bonds_ang": ["O–Si 2.33", "O–H 1.49", "O–H 1.05"]}, {"between": ["the reactants' complex", "an adduct"], "is_a_saddle": true, "energy_kJ_per_mol": 80.5, "changing_bonds_ang": ["Si–O 2.29", "O–H 1.44", "O–H 1.06", "O–H 1.06", "O–H 1.44"]}]}, "starts_in_the_search": 9776, "series": ["Si(OH)₃ bound to another Si through O, in which what changes is the group that leaves", "Si(OH)₃–OSi(NH₂)₃ with each etchant"], "structures_ang": {"the separate cluster": ["N -0.229 -0.606 -2.475", "Si -0.112 0.302 -1.038", "N 0.829 1.681 -1.358", "N -1.522 0.916 -0.222", "O 0.503 -0.795 0.056", "Si 0.556 -0.918 1.683", "O 2.072 -0.787 2.280", "O -0.428 0.244 2.290", "O 0.147 -2.424 2.173", "H -0.582 -0.177 -3.327", "H -0.462 -1.596 -2.439", "H 1.677 1.617 -1.917", "H 0.871 2.460 -0.706", "H -1.877 1.817 -0.541", "H -2.312 0.276 -0.131", "H 2.533 0.060 2.184", "H -0.942 0.701 1.571", "H -0.721 -2.770 1.918"], "the reactants' complex": ["N -0.282 -2.088 0.231", "Si -1.785 -1.652 -0.726", "N -3.155 -2.433 -0.144", "N -1.412 -2.141 -2.293", "O -1.914 -0.068 -0.395", "Si -1.454 1.489 -0.375", "O -1.126 1.856 1.186", "O -2.747 2.295 -0.967", "O -0.159 1.776 -1.320", "O 2.185 1.525 -0.131", "P 2.672 0.141 0.233", "O 4.269 0.078 0.133", "O 2.436 -0.135 1.782", "O 2.147 -0.989 -0.608", "O -0.107 -0.325 2.516", "O 1.080 3.256 1.616", "O 0.988 -0.327 -3.021", "H 0.611 -1.707 -0.175", "H -0.319 -1.691 1.189", "H -3.698 -2.066 0.634", "H -3.334 -3.420 -0.310", "H -0.573 -1.762 -2.742", "H -2.163 -2.280 -2.967", "H -0.351 2.460 1.388", "H -2.686 3.257 -1.068", "H 0.748 1.686 -0.904", "H -0.156 -3.103 0.320", "H 4.727 0.829 0.548", "H 1.476 -0.179 2.076", "H -0.576 0.472 2.168", "H -0.302 -0.369 3.464", "H 1.470 -0.597 -2.204", "H 1.405 3.134 2.521", "H 0.460 0.431 -2.711", "H 1.627 2.648 1.055"], "saddle 1": ["N -3.709 0.040 -1.372", "Si -2.212 -0.380 -0.719", "N -2.288 -0.214 0.979", "N -1.850 -2.157 -1.064", "O -1.088 0.415 -1.573", "Si 0.516 0.802 -1.565", "O 0.616 1.740 -2.957", "O 1.631 -0.327 -2.071", "O 0.946 1.911 -0.426", "O 1.518 -1.789 2.139", "P 1.146 -1.851 0.603", "O 0.367 -3.112 0.354", "O 2.567 -1.895 -0.141", "O 0.446 -0.581 0.171", "O -0.419 1.730 1.930", "O 3.453 1.556 0.743", "O 1.980 0.653 2.906", "H -3.811 0.321 -2.344", "H -4.587 -0.277 -0.969", "H -3.209 -0.029 1.376", "H -1.782 -0.882 1.559", "H -2.658 -2.752 -0.844", "H -1.643 -2.313 -2.059", "H 0.086 2.549 -2.955", "H 2.033 -0.122 -2.929", "H 0.509 1.826 0.458", "H 1.744 -0.851 2.465", "H -1.032 -2.550 -0.525", "H 2.479 -1.369 -0.978", "H -1.145 1.125 1.628", "H -0.851 2.550 2.212", "H 3.906 2.407 0.837", "H 2.636 1.756 0.231", "H 2.591 1.007 2.215", "H 1.114 1.064 2.685"], "intermediate 1": ["N -3.606 0.148 -0.408", "Si -2.140 -0.158 0.367", "N -2.366 -0.148 2.041", "N -1.562 -1.876 0.041", "O -1.022 0.766 -0.359", "Si 0.624 1.053 -0.301", "O 0.572 2.114 -1.688", "O 1.715 0.051 -1.123", "O 1.185 2.218 0.772", "O 2.112 -0.919 3.025", "P 1.498 -1.332 1.635", "O 0.672 -2.562 1.789", "O 2.737 -1.548 0.660", "O 0.711 -0.136 1.080", "O -0.751 0.604 -3.619", "O 2.773 1.596 2.905", "O -0.115 -1.837 -2.428", "H -3.649 0.489 -1.364", "H -4.483 -0.266 -0.102", "H -2.954 0.560 2.475", "H -1.640 -0.472 2.677", "H -2.334 -2.552 0.086", "H -1.129 -1.954 -0.909", "H -0.045 2.855 -1.602", "H 2.041 0.412 -1.961", "H 1.356 3.081 0.366", "H 2.444 0.043 3.034", "H -0.837 -2.203 0.715", "H 2.582 -1.025 -0.178", "H -0.260 1.195 -2.996", "H -0.328 0.736 -4.480", "H 2.227 1.872 2.124", "H 3.694 1.745 2.639", "H 0.690 -1.511 -1.984", "H -0.414 -1.041 -2.930"], "saddle 2": ["N -0.599 0.526 3.471", "Si -0.985 -0.372 2.095", "N -2.017 -1.639 2.519", "N -1.862 0.837 1.012", "O 0.173 -0.990 1.120", "Si 1.596 -0.049 0.169", "O 0.906 1.317 0.833", "O 2.807 0.761 -0.757", "O 2.681 -0.962 1.036", "O 0.199 -0.446 -3.561", "P -0.338 -0.785 -2.101", "O -1.309 0.277 -1.639", "O -0.856 -2.203 -2.107", "O 0.975 -0.734 -1.225", "O -0.232 -3.183 0.170", "O -0.502 2.859 -1.966", "O 1.733 1.690 -3.147", "H -0.103 1.411 3.405", "H -0.400 0.049 4.348", "H -2.144 -2.462 1.936", "H -2.782 -1.512 3.176", "H -2.867 0.886 1.212", "H -1.740 0.590 -0.005", "H 1.275 2.150 0.507", "H 3.469 1.250 -0.251", "H 2.276 -1.514 1.721", "H 0.799 0.365 -3.534", "H -1.483 1.785 1.113", "H -0.492 -2.915 -0.791", "H 0.582 -3.712 0.118", "H 0.002 -2.168 0.677", "H -0.861 1.943 -1.848", "H -1.114 3.295 -2.577", "H 2.211 1.397 -2.333", "H 1.005 2.254 -2.797"], "the products' complex": ["N 1.259 -1.593 1.865", "Si -0.258 -2.176 1.449", "N -0.516 -3.707 2.112", "N -0.434 -2.486 -0.358", "O -1.329 -0.965 1.683", "Si 0.221 2.132 1.014", "O 1.654 1.370 1.036", "O -0.720 1.594 2.227", "O 0.489 3.728 1.233", "O -0.542 1.932 -0.428", "P -0.824 1.015 -1.706", "O -0.479 1.977 -2.920", "O -2.286 0.699 -1.777", "O 0.130 -0.159 -1.670", "O -3.409 -0.778 0.135", "O 2.653 0.602 -1.324", "O 2.045 2.751 -2.910", "H 1.524 -0.618 1.716", "H 2.059 -2.208 1.981", "H -0.330 -3.885 3.097", "H -1.229 -4.338 1.750", "H 0.215 -3.206 -0.699", "H -0.238 -1.600 -0.905", "H 2.120 1.123 0.194", "H -2.174 -0.905 1.130", "H -0.269 4.331 1.265", "H -1.378 -2.794 -0.628", "H 0.477 2.299 -2.937", "H 2.433 2.036 -2.351", "H -3.035 -0.207 -0.594", "H -4.136 -0.265 0.520", "H 3.349 -0.066 -1.407", "H 1.788 0.157 -1.541", "H 2.162 3.567 -2.399", "H -0.992 0.645 2.148"]}, "run_times": ["search by a learned potential (OrbMol-v2) plus a model of solvation (35 atoms): 949 s on 32 vCPUs (AMD EPYC).", "convergence of saddles, with the descents to their ends, by B3LYP-D4 in C-PCM water, in PySCF, 5 runs (35 atoms): 1,084 to 1,833 s each on 16 vCPUs (AMD EPYC, Intel Xeon).", "relaxation of the lowest candidates by B3LYP-D4 in C-PCM water, in PySCF, 3 runs (35 atoms): 614 to 930 s each on 16 vCPUs (AMD EPYC, Intel Xeon).", "vibrations by B3LYP-D4 in C-PCM water, in PySCF, 5 runs (35 atoms): 1,497 to 3,182 s each on 32 vCPUs (AMD EPYC).", "def2-TZVPD single points in PySCF, in four functionals in SMD water, and in ωB97M-V also in C-PCM and a vacuum, 7 runs (35 atoms): 1,229 to 1,651 s each on 8 vCPUs (AMD EPYC, Intel Xeon).", "search by a learned potential (OrbMol-v2) plus a model of solvation, 4 runs (12 to 18 atoms): 99 to 428 s each on 16 vCPUs (AMD EPYC, Intel Xeon).", "relaxation of the lowest candidates by B3LYP-D4 in C-PCM water, in PySCF, 2 runs (14 to 18 atoms): 173 to 226 s each on 8 vCPUs (Intel Xeon).", "vibrations by B3LYP-D4 in C-PCM water, in PySCF, 3 runs (14 to 18 atoms): 196 to 260 s each on 16 vCPUs (AMD EPYC, Intel Xeon).", "relaxation of the lowest candidates by B3LYP-D4 in C-PCM water, in PySCF, 3 runs (8 to 17 atoms): 66 to 276 s each on 4 vCPUs (AMD EPYC).", "search by a learned potential (OrbMol-v2) plus a model of solvation (8 atoms): 161 s on 4 vCPUs (AMD EPYC).", "vibrations by B3LYP-D4 in C-PCM water, in PySCF, 2 runs (8 to 12 atoms): 79 to 191 s each on 4 vCPUs (AMD EPYC).", "def2-TZVPD single points in PySCF, in four functionals in SMD water, and in ωB97M-V also in C-PCM and a vacuum, 5 runs (8 to 18 atoms): 121 to 283 s each on 4 vCPUs (AMD EPYC)."]}